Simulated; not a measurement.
{"material": "amorphous SiO₂/largely crystalline HfO₂ with an oxide layer of 50% Ba and 50% Sc", "family": "dipole layers between amorphous silica and largely crystalline hafnia", "design": {"dopant": "Sc", "codopant": "Ba", "share": 50}, "added_cations_1e14_per_cm2": {"Ba": 3.63, "Sc": 3.63}, "method": "Learned potentials made this structure. NEP89 quenched the two films, and PET-MAD relaxed them, and then, with every mass set to 25 u, melted the middle of the stack at 5000 K, held it at 3200 K for 4.5 ps, cooled it to 1400 K in 9 ps and then to 100 K, and relaxed it. r²SCAN at 500 eV (PAW, Γ point, dipole correction) then relaxed it for up to 12 steps, towards 0.12 eV/Å. Atoms tagged 0 stayed where the potentials put them, and those tagged 2 moved as one body. The undoped stacks' and crystalline oxides' values were calculated beforehand in the DFT code, with the same PAW files. A threshold shift is the vacuum step of a blank, which is the same stack with a layer of HfO₂, less this stack's.", "check_against_measurements": "This method missed its check: for six elements, differences between mean shifts were 0.32 V off, where 0.25 was allowed and predicting no change gives 0.44. That supports a large change's direction, and not its size. The other quantities are unchecked. No measured shift was compared for Ba. Measured with Sc alone, in other stacks: −0.05 V for a whole film of its oxide, with fixed charge taken out (Adachi et al., ECS Transactions 11(4), 157, 2007).", "limits": "There is no silicon channel, gate metal or fixed charge, and the layer was put at the interface by hand. The potentials have no explicit long-range electrostatics. PET-MAD's energies favour large dipoles more than r²SCAN's do, so it probably exaggerates differences between layers. The slab's free faces can set its gap. The melt's height is fixed by an assumed volume for each oxide, which the added thickness mostly repeats.", "note": "This is one small glass. Its step scatters from glass to glass by 0.6 to 1.2 V, depending on the layer, so only the mean of many is a prediction. A state's shares are as the DFT code divides it among the atoms, and another division would give other shares.", "zero_of_the_shifts": "The blank only adds HfO₂ to HfO₂, which should shift nothing, yet its vacuum step lies 0.26 ± 0.05 V from that of the stack with no layer, for an unknown cause. So the zero of these shifts is unsure by about that much, and those from the blank were mostly more negative than the measured ones.", "threshold_shift_of_all_cells_V": {"mean": -0.88, "standard_error": 0.081, "cells": 128, "mean_from_the_stack_with_no_layer": -0.615}, "r2SCAN": {"vacuum_step_hafnia_less_silica_eV": -0.05, "slab_gap_eV": 3.991, "highest_filled_state_shares": {"O": 0.94, "Si": 0.0, "Hf": 0.04, "Ba": 0.0, "Sc": 0.01}, "lowest_empty_state_shares": {"O": 0.59, "Si": 0.14, "Hf": 0.02, "Ba": 0.09, "Sc": 0.16}, "threshold_shift_V": -1.364, "largest_force_left_eV_per_angstrom": 0.183, "dopants": {"Ba": {"effective_coordination_number": 6.31, "oxygen_bond_angstrom": 2.746, "share_of_its_oxygens_on_Si": 0.58, "share_of_its_oxygens_on_Hf": 0.58}, "Sc": {"effective_coordination_number": 4.95, "oxygen_bond_angstrom": 2.066, "share_of_its_oxygens_on_Si": 0.45, "share_of_its_oxygens_on_Hf": 0.65}}, "Si_O_Si_bridges": 40, "oxygens_on_one_Si": 16, "O_O_bonds": 0}, "structure_from_the_learned_potentials": {"cell_angstrom": [10.5, 10.5, 29.0], "elements": "O O O O O Si Si O Si Si Si O Si Si O O O Si O Si Si O O Si Si Si O O O O O Si O O O O O O O O Si O O O Si O O O O O O O O Si O O O Si Si O Si Si Si O Si O Si O O O O O Hf O O O Hf O Hf O O O O O O O Hf O O O Hf Hf O O O O Hf O O O O O O Hf Hf O Hf O Hf O O Hf O O Hf Hf O O Hf O Hf O Hf O Hf O Hf O O Hf O Hf O O Hf O O O O O O O Hf Hf O Ba Ba Sc Ba O O O Sc Sc O O O O O Ba Sc O", "tags": "101011000000111100101101001100010011001110100001010111001011010010110110211222221212112212212221212111111112222111222112211211122212121221211211111111111111111111", "positions_angstrom": [[9.804, 3.454, 12.599], [6.463, 9.793, 5.216], [8.019, 5.501, 12.603], [7.145, 3.904, 5.597], [7.367, 2.728, 12.392], [9.247, 0.872, 8.96], [5.062, 9.721, 6.054], [4.737, 3.018, 6.14], [2.286, 0.317, 6.134], [1.471, 7.931, 7.403], [6.609, 5.971, 8.49], [3.157, 4.156, 7.87], [5.135, 2.798, 14.951], [9.344, 4.946, 11.95], [1.588, 8.038, 9.044], [6.016, 2.294, 16.268], [5.326, 6.929, 8.115], [5.747, 4.28, 6.332], [9.159, 0.84, 12.858], [3.699, 2.698, 7.33], [2.499, 7.34, 10.216], [5.148, 2.449, 11.082], [3.79, 0.089, 5.498], [6.081, 1.773, 12.229], [8.681, 3.822, 6.165], [6.807, 9.943, 8.484], [9.629, 10.292, 10.084], [3.325, 8.239, 15.183], [4.597, 8.189, 5.945], [6.177, 4.528, 7.883], [0.676, 4.201, 8.509], [3.93, 1.959, 10.108], [8.748, 3.639, 7.785], [8.982, 10.395, 5.277], [6.055, 7.832, 12.176], [6.545, 6.292, 10.077], [1.889, 9.407, 6.846], [8.011, 6.479, 7.769], [9.786, 2.256, 9.676], [7.593, 0.813, 8.891], [2.192, 4.34, 9.154], [4.516, 2.015, 8.549], [5.413, 9.314, 16.39], [9.978, 0.842, 7.493], [9.97, 1.032, 5.878], [5.452, 10.163, 7.594], [8.366, 7.775, 5.454], [2.625, 3.08, 10.142], [2.732, 6.909, 7.151], [1.794, 7.824, 11.621], [0.962, 0.732, 5.27], [6.022, 4.149, 14.649], [3.302, 0.646, 10.768], [0.403, 7.516, 12.538], [9.45, 2.54, 5.518], [2.49, 1.681, 7.008], [5.302, 1.733, 13.686], [7.912, 9.303, 5.795], [5.781, 7.671, 10.611], [6.556, 8.973, 9.802], [9.066, 6.73, 6.509], [8.716, 2.368, 13.221], [4.341, 6.862, 6.805], [4.889, 5.607, 5.9], [4.598, 7.928, 16.093], [9.337, 5.275, 5.827], [9.713, 3.775, 9.079], [4.102, 7.76, 10.388], [0.046, 7.358, 6.839], [1.586, 8.177, 17.489], [9.248, 4.711, 10.304], [7.828, 9.237, 7.429], [9.575, 9.413, 22.244], [1.65, 5.856, 19.178], [6.793, 2.489, 19.787], [0.188, 0.663, 21.964], [6.907, 7.662, 23.335], [5.755, 2.413, 23.774], [4.316, 2.411, 22.254], [2.947, 9.404, 23.716], [9.276, 5.805, 20.102], [0.503, 5.913, 23.78], [9.317, 7.737, 18.149], [5.756, 5.916, 23.774], [8.174, 5.501, 15.492], [9.334, 2.455, 20.114], [6.908, 4.164, 23.34], [2.946, 5.908, 23.728], [4.009, 9.409, 19.843], [0.189, 4.161, 21.967], [9.572, 2.413, 22.246], [2.54, 7.707, 19.293], [2.91, 0.661, 21.769], [5.436, 4.161, 21.958], [2.947, 2.403, 23.733], [4.121, 7.473, 17.707], [9.574, 5.913, 22.243], [4.074, 2.344, 20.118], [0.504, 2.41, 23.784], [6.557, 4.279, 17.902], [4.057, 4.172, 18.211], [3.751, 1.084, 17.894], [9.023, 3.737, 17.777], [5.3, 2.421, 18.392], [7.656, 3.784, 16.182], [1.533, 2.565, 19.661], [1.393, 9.016, 15.547], [5.437, 7.659, 21.948], [4.318, 5.909, 22.253], [2.913, 7.649, 21.768], [8.194, 2.417, 23.712], [8.093, 7.585, 19.652], [6.844, 9.352, 19.962], [4.058, 6.023, 20.074], [1.656, 7.658, 23.353], [1.654, 4.158, 23.36], [8.163, 4.163, 21.755], [0.101, 5.942, 12.225], [5.398, 5.875, 18.542], [8.163, 0.667, 21.755], [6.904, 0.664, 23.337], [6.764, 5.785, 19.97], [2.6, 0.674, 19.568], [8.194, 9.414, 23.704], [2.713, 4.239, 19.691], [1.034, 3.11, 16.871], [7.888, 0.634, 19.7], [2.911, 4.151, 21.776], [0.504, 9.411, 23.781], [4.32, 9.409, 22.246], [5.562, 6.854, 15.409], [1.656, 0.659, 23.355], [6.389, 0.592, 18.225], [0.191, 7.664, 21.959], [8.037, 4.184, 19.649], [5.756, 9.413, 23.767], [8.195, 5.917, 23.707], [1.521, 9.356, 19.792], [8.165, 7.661, 21.752], [9.302, 9.481, 20.121], [9.098, 0.732, 18.072], [5.434, 0.663, 21.952], [10.48, 2.262, 18.326], [5.495, 9.313, 18.478], [2.418, 5.723, 9.957], [4.182, 9.512, 12.932], [1.014, 1.28, 11.7], [2.368, 1.713, 16.336], [0.074, 5.894, 16.958], [8.524, 2.489, 14.829], [2.004, 0.291, 14.933], [9.647, 8.466, 12.179], [6.796, 5.95, 14.092], [10.438, 9.41, 18.303], [3.596, 2.867, 15.283], [6.548, 7.566, 18.235], [1.232, 0.65, 17.973], [0.825, 7.773, 14.076], [10.113, 9.487, 16.201], [7.86, 10.437, 15.823], [8.377, 9.836, 11.612], [6.524, 0.24, 12.006]]}, "structure_after_r2SCAN": {"cell_angstrom": [10.5, 10.5, 29.0], "elements": "O O O O O Si Si O Si Si Si O Si Si O O O Si O Si Si O O Si Si Si O O O O O Si O O O O O O O O Si O O O Si O O O O O O O O Si O O O Si Si O Si Si Si O Si O Si O O O O O Hf O O O Hf O Hf O O O O O O O Hf O O O Hf Hf O O O O Hf O O O O O O Hf Hf O Hf O Hf O O Hf O O Hf Hf O O Hf O Hf O Hf O Hf O Hf O O Hf O Hf O O Hf O O O O O O O Hf Hf O Ba Ba Sc Ba O O O Sc Sc O O O O O Ba Sc O", "tags": "101011000000111100101101001100010011001110100001010111001011010010110110211222221212112212212221212111111112222111222112211211122212121221211211111111111111111111", "positions_angstrom": [[9.83, 3.576, 12.448], [6.463, 9.793, 5.216], [7.984, 5.602, 12.395], [7.145, 3.904, 5.597], [7.465, 2.771, 12.014], [9.296, 0.876, 8.966], [5.062, 9.721, 6.054], [4.737, 3.018, 6.14], [2.286, 0.317, 6.134], [1.471, 7.931, 7.403], [6.609, 5.971, 8.49], [3.157, 4.156, 7.87], [4.996, 3.027, 14.411], [9.302, 5.025, 11.778], [1.58, 8.054, 9.031], [5.794, 2.662, 15.789], [5.326, 6.929, 8.115], [5.747, 4.28, 6.332], [9.242, 0.948, 12.689], [3.699, 2.698, 7.33], [2.485, 7.366, 10.208], [5.187, 2.552, 10.918], [3.79, 0.089, 5.498], [6.175, 1.818, 11.959], [8.681, 3.822, 6.165], [6.807, 9.943, 8.484], [9.748, 10.254, 9.993], [3.194, 8.233, 14.657], [4.597, 8.189, 5.945], [6.177, 4.528, 7.883], [0.676, 4.201, 8.509], [3.916, 2.012, 10.075], [8.748, 3.639, 7.785], [8.982, 10.395, 5.277], [5.987, 7.757, 12.174], [6.519, 6.288, 10.071], [1.889, 9.407, 6.846], [8.011, 6.479, 7.769], [9.789, 2.264, 9.686], [7.629, 0.782, 8.928], [2.186, 4.366, 9.143], [4.516, 2.015, 8.549], [5.262, 9.422, 15.701], [9.978, 0.842, 7.493], [9.97, 1.032, 5.878], [5.452, 10.163, 7.594], [8.366, 7.775, 5.454], [2.631, 3.128, 10.139], [2.732, 6.909, 7.151], [1.777, 7.868, 11.593], [0.962, 0.732, 5.27], [5.865, 4.343, 13.99], [3.321, 0.708, 10.755], [0.358, 7.504, 12.413], [9.45, 2.54, 5.518], [2.49, 1.681, 7.008], [5.392, 1.775, 13.396], [7.912, 9.303, 5.795], [5.748, 7.662, 10.582], [6.521, 8.946, 9.772], [9.066, 6.73, 6.509], [8.733, 2.469, 12.968], [4.341, 6.862, 6.805], [4.889, 5.607, 5.9], [4.409, 8.024, 15.664], [9.337, 5.275, 5.827], [9.715, 3.76, 9.057], [4.085, 7.78, 10.358], [0.046, 7.358, 6.839], [1.426, 8.451, 16.984], [9.153, 4.762, 10.162], [7.828, 9.237, 7.429], [9.448, 9.719, 21.612], [1.513, 6.145, 18.597], [6.677, 2.759, 19.215], [0.061, 0.97, 21.332], [6.78, 7.969, 22.702], [5.629, 2.719, 23.142], [4.189, 2.718, 21.622], [2.82, 9.711, 23.084], [9.149, 6.12, 19.453], [0.376, 6.22, 23.148], [9.116, 8.087, 17.488], [5.629, 6.223, 23.142], [7.94, 5.808, 15.075], [9.228, 2.745, 19.474], [6.781, 4.47, 22.708], [2.819, 6.214, 23.096], [3.887, 9.748, 19.3], [0.062, 4.468, 21.335], [9.446, 2.72, 21.614], [2.41, 7.975, 18.835], [2.783, 0.968, 21.137], [5.309, 4.468, 21.326], [2.82, 2.71, 23.101], [3.909, 7.865, 17.278], [9.447, 6.22, 21.61], [3.928, 2.646, 19.505], [0.377, 2.717, 23.152], [6.443, 4.529, 17.39], [3.929, 4.444, 17.57], [3.671, 1.288, 17.312], [8.92, 4.028, 17.176], [5.182, 2.712, 17.855], [7.482, 4.059, 15.695], [1.423, 2.879, 18.963], [1.305, 9.168, 15.108], [5.31, 7.966, 21.316], [4.192, 6.216, 21.621], [2.786, 7.956, 21.136], [8.068, 2.723, 23.08], [7.921, 7.898, 19.022], [6.68, 9.684, 19.356], [3.939, 6.306, 19.442], [1.529, 7.965, 22.721], [1.527, 4.464, 22.728], [8.037, 4.469, 21.123], [0.098, 5.97, 11.965], [5.271, 6.184, 17.841], [8.036, 0.974, 21.122], [6.777, 0.97, 22.705], [6.641, 6.113, 19.293], [2.468, 0.95, 18.983], [8.068, 9.72, 23.072], [2.606, 4.546, 19.069], [0.889, 3.262, 16.133], [7.768, 0.935, 19.082], [2.784, 4.457, 21.144], [0.378, 9.717, 23.149], [4.194, 9.716, 21.614], [5.274, 6.694, 15.426], [1.529, 0.966, 22.723], [6.294, 0.883, 17.571], [0.065, 7.97, 21.327], [7.922, 4.499, 19.046], [5.629, 9.719, 23.135], [8.069, 6.223, 23.074], [1.385, 9.664, 19.24], [8.039, 7.967, 21.12], [9.164, 9.777, 19.5], [8.997, 0.995, 17.457], [5.307, 0.97, 21.32], [10.358, 2.528, 17.667], [5.326, 9.658, 17.883], [2.421, 5.752, 9.931], [4.213, 9.738, 12.804], [1.217, 1.545, 11.99], [2.28, 1.896, 15.772], [-0.079, 6.171, 16.374], [8.401, 2.635, 14.531], [2.027, 0.403, 14.335], [9.604, 8.459, 12.083], [6.58, 6.188, 13.653], [10.308, 9.698, 17.74], [3.422, 3.037, 14.548], [6.378, 7.929, 17.64], [1.136, 0.899, 17.355], [0.648, 7.621, 13.989], [10.06, 9.816, 15.578], [7.74, 10.589, 15.32], [8.509, 9.93, 11.49], [6.615, 0.28, 11.781]]}, "run_times": ["melt and quench of 2 cells with the learned potential PET-MAD, 64 runs (162 atoms): 1,989 to 7,762 s each on 4 vCPUs (AMD EPYC, Intel Xeon).", "r²SCAN relaxation, 128 runs (162 atoms): 109 to 644 s each on 16 vCPUs (AMD EPYC, Intel Xeon).", "HSE06 single point, 4 runs (162 atoms): 524 to 730 s each on 16 vCPUs (AMD EPYC)."]}